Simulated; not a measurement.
{"formula": "La2Al3", "space_group": "Cmce", "property": "orbital make-up of the electronic states", "method": {"name": "r²SCAN, with Löwdin's projections of the states", "program": "our DFT code", "known_error": "In our tests on 61 crystals, our DFT code and VASP agreed within 0.05 eV on a centre and 1 point on a share nine times in ten, but another choice of orbitals often changes a share by 10 to 60% of itself, and typically moves a centre by 0.1 eV, or by 0.3 for an early metal's d and 0.7 for a metal's p."}, "notes": ["Our DFT code projects the states on free atoms' orbitals, made orthogonal by Löwdin's method, and our own script averages over energy, so counts and shares are approximate.", "A shell's centre is the mean energy of the middle 80% of its filled states, over all its element's atoms, and its marks are the means around their 10% and 90% points. Its count includes its share of the bonds, so a formally empty shell has one too.", "Energies are from the Fermi level, and states are counted down to −12 eV, or −17 for La 5d and Al 3p. A shell may have gaps between its marks, so its centre is a mean and needn't be a level. Weight in a distant band can pull a mark far out, and the centre too.", "Densities of states are of both spins, and are converged to about 5%, except beside narrow peaks and in dips. Those at the Fermi level are averaged over about 0.1 eV, so beside a steep edge they take in its tail.", "The rest of the states lies in shells that aren't named, such as most elements' outer s, or in no orbital, as between the atoms. Most metals' empty p shells aren't projected on, so their neighbours' counts and shares take in part of that weight.", "The d shell of La is wide enough to take in part of the neighbours' states, so its weight in the filled states and at the Fermi level can be too high.", "The f shell of La is empty in the free atom, so its count is mixed in from other states, and its weight in the filled states and at the Fermi level depends much on the projection."], "structure": {"cell": {"a": 5.673, "b": 11.013, "c": 8.217}, "sites": [["La", "8f", 0, 0.156, 0.4008], ["Al", "4a", 0, 0, 0], ["Al", "8e", 0.25, 0.4054, 0.25]], "relaxed_in": "r²SCAN", "starting_structure": "a calculated one from the Alexandria database"}, "values": {"filled_shells": {"La 5d": {"electrons_per_atom": 2.2, "centre_eV": -1.55, "lower_mark_eV": -4.9, "upper_mark_eV": -0.2}, "La 4f": {"electrons_per_atom": 0.1, "centre_eV": -1.11, "lower_mark_eV": -3.5, "upper_mark_eV": -0.1}, "Al 3p": {"electrons_per_atom": 2.2, "centre_eV": -2.26, "lower_mark_eV": -6.0, "upper_mark_eV": -0.5}}, "states_at_the_fermi_level_per_eV_per_atom": 0.69, "mean_states_per_eV_per_atom_in_ranges_from_the_fermi_level": {"−1.5 to 0 eV": 0.77, "−0.3 to 0 eV": 0.74, "0 to 0.3 eV": 0.76, "0 to 1.5 eV": 0.69}, "shares_at_the_fermi_level_percent": {"La 5d": 52, "Al 3p": 32, "La 4f": 5, "the rest": 11}, "states_at_the_fermi_level_per_eV_per_atom_of_its_element": {"La 5d": 0.9, "La 4f": 0.088, "Al 3p": 0.36}}, "ground_state": {"method": "r²SCAN", "program": "our DFT code", "energy_above_hull_meV_per_atom": 40, "magnetic_order": "none"}, "notes_on_the_results": {"notes": ["Within 1.5 eV of the Fermi level the density of states, per eV and atom and averaged over about 0.1 eV, is highest (0.98) at −1.10 eV. It stays above half of that from −2.33 to +0.83 eV, which reaches beyond those 1.5 eV. Within 1.5 eV of the Fermi level it is lowest (0.37) at +0.90 eV."]}, "run_times": {"this_property": ["Our DFT code, r²SCAN single point with density of states (10 atoms, 245 k-points, 1,352-point k-mesh for the density of states): 26 s on 16 vCPUs (AMD EPYC)."]}}